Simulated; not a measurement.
{"material": "amorphous SiO₂/largely crystalline HfO₂ with an oxide layer of 75% Y and 25% Ga", "family": "dipole layers between amorphous silica and largely crystalline hafnia", "design": {"dopant": "Ga", "codopant": "Y", "share": 75}, "added_cations_1e14_per_cm2": {"Ga": 1.81, "Y": 5.44}, "method": "Learned potentials made this structure. NEP89 quenched the two films, and PET-MAD relaxed them, and then, with every mass set to 25 u, melted the middle of the stack at 5000 K, held it at 3200 K for 4.5 ps, cooled it to 1400 K in 9 ps and then to 100 K, and relaxed it. r²SCAN at 500 eV (PAW, Γ point, dipole correction) then relaxed it for up to 12 steps, towards 0.12 eV/Å. Atoms tagged 0 stayed where the potentials put them, and those tagged 2 moved as one body. The undoped stacks' and crystalline oxides' values were calculated beforehand in the DFT code, with the same PAW files. A threshold shift is the vacuum step of a blank, which is the same stack with a layer of HfO₂, less this stack's.", "check_against_measurements": "This method missed its check: for six elements, differences between mean shifts were 0.32 V off, where 0.25 was allowed and predicting no change gives 0.44. That supports a large change's direction, and not its size. The other quantities are unchecked. No measured shift was compared for Ga. Measured with Y alone, in other stacks: −0.14 V for 0.1 nm of its oxide, and −0.22 V for 0.7 nm (Zheng et al., IEEE Transactions on Electron Devices, 2022).", "limits": "There is no silicon channel, gate metal or fixed charge, and the layer was put at the interface by hand. The potentials have no explicit long-range electrostatics. PET-MAD's energies favour large dipoles more than r²SCAN's do, so it probably exaggerates differences between layers. The slab's free faces can set its gap. The melt's height is fixed by an assumed volume for each oxide, which the added thickness mostly repeats.", "note": "This is one small glass. Its step scatters from glass to glass by 0.6 to 1.2 V, depending on the layer, so only the mean of many is a prediction. A state's shares are as the DFT code divides it among the atoms, and another division would give other shares.", "zero_of_the_shifts": "The blank only adds HfO₂ to HfO₂, which should shift nothing, yet its vacuum step lies 0.26 ± 0.05 V from that of the stack with no layer, for an unknown cause. So the zero of these shifts is unsure by about that much, and those from the blank were mostly more negative than the measured ones. This layer's mean shift is negative from the blank and positive from the stack with no layer, so the calculation doesn't show which way it moves a threshold.", "threshold_shift_of_all_cells_V": {"mean": -0.229, "standard_error": 0.067, "cells": 128, "mean_from_the_stack_with_no_layer": 0.036}, "r2SCAN": {"vacuum_step_hafnia_less_silica_eV": -1.759, "slab_gap_eV": 3.995, "highest_filled_state_shares": {"O": 0.95, "Si": 0.01, "Hf": 0.01, "Y": 0.03, "Ga": 0.0}, "lowest_empty_state_shares": {"O": 0.44, "Si": 0.01, "Hf": 0.48, "Y": 0.01, "Ga": 0.06}, "threshold_shift_V": 0.42, "largest_force_left_eV_per_angstrom": 0.078, "dopants": {"Ga": {"effective_coordination_number": 4.28, "oxygen_bond_angstrom": 1.879, "share_of_its_oxygens_on_Si": 0.38, "share_of_its_oxygens_on_Hf": 0.62}, "Y": {"effective_coordination_number": 4.91, "oxygen_bond_angstrom": 2.249, "share_of_its_oxygens_on_Si": 0.44, "share_of_its_oxygens_on_Hf": 0.6}}, "Si_O_Si_bridges": 42, "oxygens_on_one_Si": 12, "O_O_bonds": 0}, "structure_from_the_learned_potentials": {"cell_angstrom": [10.5, 10.5, 29.0], "elements": "O Si O O O O Si O O O Si O O O Si O O Si O Si O Si O O O Si O Si Si O Si Si O O O O Si O O O O O Si O O O O O Si Si Si Si O O O O O O O O Si O O Si Si Si O O Si O Si O Hf O O O Hf Hf Hf O O O Hf Hf O O O Hf Hf O O Hf O O O O Hf O O Hf Hf Hf O O O O O O Hf O Hf O O O O O Hf O Hf Hf O Hf O Hf O O O O O O Hf O Hf O O O O O Hf Hf O O O O Y O O Ga O O O O O O O O Y Y Ga O O Y Y Y", "tags": "10101111011001011011101010001011110111000010000100101010010000010110110022222221112212211212111112211222112221112121212121212121221122121211121111111111111111111111", "positions_angstrom": [[8.089, 8.192, 12.258], [9.276, 6.598, 8.722], [1.087, 10.207, 9.771], [2.996, 5.014, 5.005], [6.662, 0.952, 11.178], [8.828, 5.685, 12.841], [9.056, 2.884, 14.261], [0.696, 0.015, 12.316], [1.563, 6.036, 6.736], [8.488, 6.66, 10.167], [0.156, 0.522, 10.83], [9.256, 2.443, 7.29], [2.486, 1.594, 8.73], [0.243, 6.338, 16.206], [8.118, 1.306, 7.179], [9.102, 0.32, 10.519], [1.962, 5.881, 13.342], [5.619, 5.34, 8.276], [3.08, 0.52, 11.213], [2.628, 0.27, 9.662], [2.787, 8.732, 12.425], [3.418, 9.474, 7.259], [6.913, 4.596, 11.524], [8.483, 7.932, 8.204], [1.611, 7.631, 18.094], [4.455, 5.193, 5.708], [5.246, 6.572, 5.346], [1.819, 4.564, 6.073], [7.466, 7.848, 10.759], [4.248, 5.209, 7.366], [10.201, 7.73, 15.516], [0.622, 3.61, 10.288], [2.999, 3.678, 13.823], [9.684, 4.315, 10.719], [0.328, 7.123, 8.669], [6.062, 7.078, 11.069], [8.052, 6.99, 13.409], [1.883, 4.25, 11.186], [0.644, 3.569, 8.577], [4.739, 2.2, 7.422], [10.146, 8.079, 6.295], [4.772, 8.794, 6.684], [8.509, 4.417, 11.87], [6.522, 4.073, 7.757], [7.016, 1.912, 6.145], [3.622, 9.763, 8.862], [6.17, 6.789, 7.804], [7.2, 9.226, 9.949], [5.922, 2.996, 6.666], [5.887, 7.631, 6.431], [7.515, 0.362, 9.994], [8.675, 8.676, 6.778], [8.786, 7.511, 14.746], [8.685, 10.321, 6.827], [0.525, 2.081, 10.765], [0.257, 4.085, 5.97], [2.465, 3.141, 6.594], [8.507, 3.001, 12.684], [2.119, 8.528, 7.112], [7.323, 1.287, 8.593], [10.026, 3.853, 7.423], [3.101, 0.407, 6.526], [5.366, 3.873, 5.406], [5.608, 5.522, 11.217], [0.922, 7.451, 7.175], [2.36, 10.282, 12.494], [0.788, 8.372, 14.47], [9.201, 5.213, 7.823], [2.776, 4.676, 12.558], [5.111, 5.12, 9.752], [3.167, 1.871, 7.274], [7.318, 8.254, 5.941], [9.742, 2.45, 22.465], [8.387, 9.454, 23.926], [3.136, 5.95, 23.936], [8.386, 5.949, 23.927], [9.754, 5.949, 22.458], [7.085, 4.197, 23.564], [9.754, 9.451, 22.457], [9.569, 5.934, 20.294], [4.132, 0.656, 18.387], [9.978, 9.113, 16.384], [1.84, 7.699, 23.565], [7.091, 7.7, 23.557], [1.516, 4.368, 17.934], [8.328, 0.714, 21.975], [5.937, 2.452, 23.993], [0.234, 2.631, 18.204], [8.08, 7.725, 19.831], [3.078, 4.192, 21.984], [9.506, 4.281, 18.263], [1.832, 0.702, 23.572], [5.601, 5.977, 16.205], [4.265, 9.445, 20.357], [7.054, 5.999, 20.028], [7.039, 9.475, 20.191], [5.569, 9.522, 18.711], [0.684, 2.45, 23.995], [5.607, 4.198, 22.18], [5.284, 2.438, 18.366], [2.846, 4.232, 19.775], [4.502, 5.95, 22.463], [0.358, 4.197, 22.182], [5.946, 5.955, 23.985], [9.145, 1.239, 14.426], [9.202, 2.459, 20.252], [3.091, 7.702, 21.981], [5.606, 0.704, 22.181], [4.49, 2.451, 22.472], [1.687, 2.329, 19.601], [2.916, 0.694, 19.928], [4.147, 5.961, 20.313], [5.948, 9.448, 23.987], [6.736, 0.886, 18.619], [5.617, 7.702, 22.169], [1.886, 9.987, 16.936], [7.085, 0.703, 23.564], [3.472, 7.714, 15.208], [4.502, 9.452, 22.465], [5.518, 7.778, 15.256], [3.128, 2.453, 23.953], [0.259, 9.306, 18.319], [8.329, 4.191, 21.976], [8.247, 4.346, 19.877], [0.695, 5.954, 23.989], [1.741, 9.548, 19.798], [3.136, 9.453, 23.937], [4.221, 2.459, 20.317], [0.358, 0.704, 22.182], [3.077, 0.714, 21.986], [2.813, 7.648, 19.896], [4.926, 9.358, 16.623], [1.833, 4.197, 23.572], [8.378, 2.452, 23.944], [0.875, 2.22, 16.402], [0.369, 7.701, 22.172], [6.739, 3.759, 18.726], [8.342, 7.702, 21.971], [8.355, 0.58, 19.834], [0.278, 5.986, 18.439], [9.568, 9.445, 20.243], [0.694, 9.447, 23.988], [5.058, 2.467, 16.407], [9.534, 7.647, 18.418], [5.893, 3.889, 14.934], [1.654, 5.931, 19.986], [10.472, 3.615, 14.26], [2.276, 7.614, 13.727], [4.126, 4.168, 18.315], [2.628, 0.366, 14.0], [6.518, 6.683, 13.823], [4.316, 5.214, 12.165], [6.015, 9.562, 14.288], [6.73, 7.912, 18.253], [7.943, 3.576, 15.196], [4.09, 7.812, 18.354], [0.605, 0.289, 15.188], [7.252, 0.572, 13.175], [3.062, 8.572, 16.91], [9.859, 0.711, 18.341], [5.824, 1.895, 13.951], [4.586, 0.64, 15.16], [5.549, 5.924, 18.418], [1.488, 4.303, 15.409]]}, "structure_after_r2SCAN": {"cell_angstrom": [10.5, 10.5, 29.0], "elements": "O Si O O O O Si O O O Si O O O Si O O Si O Si O Si O O O Si O Si Si O Si Si O O O O Si O O O O O Si O O O O O Si Si Si Si O O O O O O O O Si O O Si Si Si O O Si O Si O Hf O O O Hf Hf Hf O O O Hf Hf O O O Hf Hf O O Hf O O O O Hf O O Hf Hf Hf O O O O O O Hf O Hf O O O O O Hf O Hf Hf O Hf O Hf O O O O O O Hf O Hf O O O O O Hf Hf O O O O Y O O Ga O O O O O O O O Y Y Ga O O Y Y Y", "tags": "10101111011001011011101010001011110111000010000100101010010000010110110022222221112212211212111112211222112221112121212121212121221122121211121111111111111111111111", "positions_angstrom": [[8.027, 8.222, 12.162], [9.276, 6.598, 8.722], [1.038, 10.233, 9.736], [2.996, 5.014, 5.005], [6.556, 0.929, 11.108], [8.813, 5.734, 12.773], [8.978, 2.924, 14.135], [0.646, 0.03, 12.28], [1.563, 6.036, 6.736], [8.436, 6.654, 10.133], [0.094, 0.537, 10.801], [9.256, 2.443, 7.29], [2.486, 1.594, 8.73], [0.156, 6.381, 16.003], [8.118, 1.306, 7.179], [9.03, 0.306, 10.552], [1.949, 5.833, 13.243], [5.619, 5.34, 8.276], [3.034, 0.543, 11.176], [2.597, 0.263, 9.635], [2.706, 8.708, 12.264], [3.418, 9.474, 7.259], [6.908, 4.651, 11.458], [8.483, 7.932, 8.204], [1.521, 7.694, 17.839], [4.455, 5.193, 5.708], [5.246, 6.572, 5.346], [1.819, 4.564, 6.073], [7.408, 7.865, 10.671], [4.248, 5.209, 7.366], [10.107, 7.769, 15.32], [0.608, 3.614, 10.259], [2.984, 3.623, 13.72], [9.704, 4.39, 10.662], [0.328, 7.123, 8.669], [5.995, 7.112, 10.97], [7.973, 7.015, 13.299], [1.911, 4.218, 11.103], [0.644, 3.569, 8.577], [4.739, 2.2, 7.422], [10.146, 8.079, 6.295], [4.772, 8.794, 6.684], [8.507, 4.473, 11.788], [6.522, 4.073, 7.757], [7.016, 1.912, 6.145], [3.622, 9.763, 8.862], [6.17, 6.789, 7.804], [7.151, 9.232, 9.851], [5.922, 2.996, 6.666], [5.887, 7.631, 6.431], [7.459, 0.356, 9.965], [8.675, 8.676, 6.778], [8.635, 7.555, 14.662], [8.685, 10.321, 6.827], [0.438, 2.1, 10.751], [0.257, 4.085, 5.97], [2.465, 3.141, 6.594], [8.483, 3.035, 12.547], [2.119, 8.528, 7.112], [7.323, 1.287, 8.593], [10.026, 3.853, 7.423], [3.101, 0.407, 6.526], [5.366, 3.873, 5.406], [5.588, 5.551, 11.177], [0.922, 7.451, 7.175], [2.307, 10.255, 12.408], [0.668, 8.345, 14.224], [9.201, 5.213, 7.823], [2.779, 4.639, 12.472], [5.073, 5.102, 9.733], [3.167, 1.871, 7.274], [7.318, 8.254, 5.941], [9.649, 2.521, 22.174], [8.294, 9.525, 23.635], [3.043, 6.021, 23.645], [8.294, 6.02, 23.636], [9.662, 6.02, 22.168], [6.992, 4.268, 23.274], [9.662, 9.522, 22.166], [9.479, 5.997, 20.015], [4.048, 0.73, 18.096], [9.918, 9.175, 16.152], [1.747, 7.77, 23.275], [6.999, 7.771, 23.266], [1.418, 4.416, 17.706], [8.235, 0.785, 21.684], [5.844, 2.523, 23.703], [0.124, 2.683, 17.978], [7.983, 7.793, 19.538], [2.986, 4.263, 21.694], [9.408, 4.346, 17.986], [1.739, 0.773, 23.282], [5.476, 5.99, 15.975], [4.191, 9.525, 20.07], [6.971, 6.078, 19.749], [6.957, 9.542, 19.9], [5.489, 9.609, 18.431], [0.591, 2.521, 23.704], [5.514, 4.268, 21.89], [5.187, 2.514, 18.089], [2.742, 4.289, 19.499], [4.409, 6.021, 22.172], [0.266, 4.268, 21.891], [5.854, 6.026, 23.694], [9.074, 1.284, 14.318], [9.125, 2.528, 19.958], [2.998, 7.773, 21.69], [5.513, 0.775, 21.89], [4.397, 2.522, 22.181], [1.592, 2.377, 19.348], [2.831, 0.75, 19.639], [4.058, 6.027, 20.035], [5.855, 9.519, 23.696], [6.647, 0.964, 18.337], [5.524, 7.772, 21.878], [1.799, 10.058, 16.749], [6.992, 0.774, 23.273], [3.398, 7.75, 15.014], [4.409, 9.523, 22.174], [5.46, 7.821, 15.096], [3.035, 2.524, 23.663], [0.174, 9.37, 18.085], [8.236, 4.262, 21.686], [8.155, 4.418, 19.593], [0.602, 6.024, 23.698], [1.659, 9.605, 19.557], [3.043, 9.524, 23.646], [4.135, 2.522, 20.033], [0.265, 0.775, 21.891], [2.984, 0.785, 21.695], [2.728, 7.702, 19.62], [4.836, 9.44, 16.381], [1.741, 4.268, 23.281], [8.286, 2.523, 23.654], [0.826, 2.251, 16.215], [0.276, 7.772, 21.881], [6.63, 3.831, 18.485], [8.249, 7.773, 21.681], [8.262, 0.65, 19.544], [0.182, 6.045, 18.18], [9.475, 9.52, 19.969], [0.601, 9.518, 23.697], [4.956, 2.57, 16.147], [9.453, 7.714, 18.158], [5.81, 3.956, 14.651], [1.565, 5.999, 19.725], [10.406, 3.637, 14.139], [2.186, 7.59, 13.562], [4.014, 4.236, 18.04], [2.599, 0.331, 13.9], [6.434, 6.677, 13.654], [4.33, 5.201, 12.158], [5.961, 9.563, 14.091], [6.649, 7.985, 17.936], [7.852, 3.626, 15.041], [4.007, 7.874, 18.083], [0.538, 0.354, 14.991], [7.245, 0.537, 13.058], [2.967, 8.643, 16.662], [9.756, 0.765, 18.066], [5.836, 1.919, 13.772], [4.553, 0.717, 14.951], [5.449, 5.972, 18.165], [1.454, 4.316, 15.256]]}, "run_times": ["melt and quench of 2 cells with the learned potential PET-MAD, 64 runs (164 atoms): 2,831 to 5,038 s each on 4 vCPUs (AMD EPYC, Intel Xeon).", "r²SCAN relaxation, 128 runs (164 atoms): 103 to 878 s each on 16 vCPUs (AMD EPYC, Intel Xeon).", "HSE06 single point, 4 runs (164 atoms): 434 to 702 s each on 16 vCPUs (AMD EPYC, Intel Xeon)."]}